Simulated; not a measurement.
{"material": "amorphous SiO₂/largely crystalline HfO₂ with an oxide layer of 75% Li and 25% Ba", "family": "dipole layers between amorphous silica and largely crystalline hafnia", "design": {"dopant": "Li", "codopant": "Ba", "share": 25}, "added_cations_1e14_per_cm2": {"Ba": 1.81, "Li": 5.44}, "method": "Learned potentials made this structure. NEP89 quenched the two films, and PET-MAD relaxed them, and then, with every mass set to 25 u, melted the middle of the stack at 5000 K, held it at 3200 K for 4.5 ps, cooled it to 1400 K in 9 ps and then to 100 K, and relaxed it. r²SCAN at 500 eV (PAW, Γ point, dipole correction) then relaxed it for up to 12 steps, towards 0.12 eV/Å. Atoms tagged 0 stayed where the potentials put them, and those tagged 2 moved as one body. The undoped stacks' and crystalline oxides' values were calculated beforehand in the DFT code, with the same PAW files. A threshold shift is the vacuum step of a blank, which is the same stack with a layer of HfO₂, less this stack's.", "check_against_measurements": "This method missed its check: for six elements, differences between mean shifts were 0.32 V off, where 0.25 was allowed and predicting no change gives 0.44. That supports a large change's direction, and not its size. The other quantities are unchecked. No measured shift was compared for Ba. No measured shift was compared for Li.", "limits": "There is no silicon channel, gate metal or fixed charge, and the layer was put at the interface by hand. The potentials have no explicit long-range electrostatics. PET-MAD's energies favour large dipoles more than r²SCAN's do, so it probably exaggerates differences between layers. The slab's free faces can set its gap. The melt's height is fixed by an assumed volume for each oxide, which the added thickness mostly repeats.", "note": "This is one small glass. Its step scatters from glass to glass by 0.6 to 1.2 V, depending on the layer, so only the mean of many is a prediction. A state's shares are as the DFT code divides it among the atoms, and another division would give other shares.", "zero_of_the_shifts": "The blank only adds HfO₂ to HfO₂, which should shift nothing, yet its vacuum step lies 0.26 ± 0.05 V from that of the stack with no layer, for an unknown cause. So the zero of these shifts is unsure by about that much, and those from the blank were mostly more negative than the measured ones.", "threshold_shift_of_all_cells_V": {"mean": -1.077, "standard_error": 0.077, "cells": 126, "mean_from_the_stack_with_no_layer": -0.805}, "r2SCAN": {"vacuum_step_hafnia_less_silica_eV": 0.813, "slab_gap_eV": 3.191, "highest_filled_state_shares": {"O": 0.95, "Si": 0.0, "Hf": 0.05, "Li": 0.0, "Ba": 0.0}, "lowest_empty_state_shares": {"O": 0.6, "Si": 0.39, "Hf": 0.0, "Li": 0.01, "Ba": 0.0}, "threshold_shift_V": -2.432, "largest_force_left_eV_per_angstrom": 0.091, "dopants": {"Ba": {"effective_coordination_number": 5.86, "oxygen_bond_angstrom": 2.682, "share_of_its_oxygens_on_Si": 0.92, "share_of_its_oxygens_on_Hf": 0.17}, "Li": {"effective_coordination_number": 2.91, "oxygen_bond_angstrom": 1.92, "share_of_its_oxygens_on_Si": 0.67, "share_of_its_oxygens_on_Hf": 0.56}}, "Si_O_Si_bridges": 40, "oxygens_on_one_Si": 16, "O_O_bonds": 0}, "structure_from_the_learned_potentials": {"cell_angstrom": [10.5, 10.5, 28.0], "elements": "O O O O O O Si Si O Si Si O Si Si O O O Si O O O O O Si O Si O O O O O O Si O O Si Si Si O Si O O O O Si O O O Si O O Si Si Si O Si O O O Si O Si O O O Si O O O Si O O O Hf O Hf O O Hf O O O O O Hf Hf O O O O O O Hf O Hf O O O O Hf O O O O O O Hf Hf Hf Hf O O Hf O O O Hf Hf O O O Hf O O O Hf Hf Hf O Hf O O O Hf Hf O O Hf O O O O O Hf Li O O Ba Li O Li Li Li O O Li Ba", "tags": "0100101101011100000011111000011001011101100101010000111000100011111111112112211222121222121121121111222111121211222221222121222221211211121121111111111111111", "positions_angstrom": [[6.141, 8.973, 7.334], [9.924, 5.569, 11.005], [9.391, 1.949, 9.094], [10.166, 5.298, 6.288], [0.7, 7.67, 9.914], [6.963, 2.756, 8.446], [8.313, 3.218, 9.184], [1.666, 0.662, 13.785], [1.742, 6.793, 5.516], [4.598, 8.702, 10.459], [8.683, 5.002, 6.894], [8.932, 0.626, 11.211], [9.075, 4.365, 11.717], [0.003, 8.784, 17.197], [5.403, 3.307, 6.488], [3.148, 7.397, 7.692], [1.824, 9.548, 8.017], [3.17, 6.574, 6.288], [3.683, 3.306, 8.466], [4.172, 9.455, 9.083], [3.727, 9.138, 11.693], [10.023, 3.047, 12.078], [8.668, 7.926, 10.62], [3.485, 3.453, 10.12], [4.343, 7.107, 10.136], [0.199, 6.823, 6.038], [8.494, 9.266, 6.61], [4.538, 7.1, 5.56], [6.724, 8.22, 5.038], [3.953, 2.299, 11.251], [3.332, 4.27, 15.662], [7.877, 6.436, 6.672], [0.592, 8.653, 8.604], [1.98, 3.848, 10.336], [10.077, 9.801, 9.087], [9.021, 0.398, 9.604], [10.069, 7.251, 11.085], [7.484, 6.101, 13.765], [7.638, 0.006, 8.848], [7.194, 7.608, 11.169], [8.89, 8.676, 17.592], [3.407, 5.007, 6.54], [8.854, 4.558, 8.467], [8.377, 4.951, 13.019], [5.357, 8.448, 5.977], [0.155, 7.616, 12.481], [4.016, 9.436, 6.319], [5.144, 2.834, 13.906], [8.147, 7.855, 5.828], [7.968, 3.675, 6.208], [6.979, 1.038, 6.501], [7.304, 10.127, 7.322], [3.887, 2.611, 12.948], [5.289, 5.812, 9.897], [7.18, 7.378, 12.763], [4.506, 4.257, 7.455], [0.11, 7.644, 7.44], [5.345, 5.358, 8.368], [6.2, 8.805, 10.754], [3.329, 9.028, 7.767], [9.567, 7.525, 5.06], [6.842, 2.643, 6.836], [8.022, 3.652, 10.701], [0.722, 0.788, 12.397], [3.181, 1.166, 13.304], [9.682, 1.382, 12.487], [4.511, 4.638, 10.671], [1.074, 1.808, 14.735], [6.734, 6.204, 10.469], [2.624, 4.991, 14.379], [1.844, 9.677, 14.264], [2.868, 3.883, 13.133], [10.34, 3.499, 22.96], [5.168, 9.162, 18.223], [1.41, 5.325, 17.146], [10.338, 10.19, 21.434], [5.089, 9.071, 21.147], [6.665, 10.273, 19.274], [5.192, 6.024, 18.722], [5.088, 6.349, 20.948], [5.089, 3.82, 21.138], [6.837, 3.5, 22.957], [3.37, 10.194, 19.278], [8.588, 9.075, 21.141], [5.052, 1.709, 18.812], [6.838, 4.938, 21.428], [10.341, 6.306, 22.899], [10.336, 1.056, 22.911], [4.753, 3.415, 17.518], [1.588, 9.07, 21.142], [0.024, 5.255, 19.392], [3.103, 2.31, 19.117], [1.588, 7.597, 22.531], [10.296, 0.129, 19.376], [2.746, 3.711, 17.653], [8.59, 3.825, 21.145], [4.883, 0.474, 17.335], [0.801, 8.16, 18.469], [6.984, 2.306, 18.813], [7.441, 7.381, 16.825], [5.096, 1.099, 20.95], [8.589, 6.352, 20.945], [3.336, 8.746, 22.962], [6.584, 7.586, 18.71], [3.254, 5.116, 19.167], [0.635, 10.296, 16.989], [5.508, 4.125, 15.569], [1.589, 2.351, 22.536], [8.007, 3.92, 17.924], [5.088, 7.599, 22.534], [3.272, 6.388, 13.985], [8.527, 0.753, 16.679], [10.341, 4.936, 21.428], [3.339, 6.303, 22.903], [1.593, 6.347, 20.945], [10.337, 8.747, 22.958], [3.338, 10.184, 21.433], [10.264, 5.666, 15.955], [6.838, 6.306, 22.902], [6.839, 8.748, 22.96], [8.59, 1.104, 20.95], [1.683, 0.729, 18.794], [1.59, 3.818, 21.141], [5.979, 8.664, 16.389], [3.34, 3.497, 22.958], [3.34, 4.936, 21.428], [8.588, 7.602, 22.53], [5.09, 2.352, 22.532], [3.341, 1.055, 22.903], [8.418, 0.808, 18.68], [1.585, 1.098, 20.953], [6.812, 4.902, 19.313], [3.926, 7.57, 18.297], [6.839, 10.19, 21.435], [10.206, 1.79, 16.274], [8.763, 5.78, 17.374], [5.948, 5.792, 16.847], [8.589, 2.352, 22.537], [0.213, 7.739, 15.949], [9.45, 2.566, 18.212], [6.843, 1.057, 22.91], [9.809, 3.701, 15.782], [1.418, 2.21, 17.373], [1.497, 6.39, 18.902], [8.485, 7.61, 19.508], [8.367, 6.654, 15.0], [6.093, 5.492, 14.209], [4.203, 8.69, 14.399], [3.212, 0.402, 11.518], [7.156, 3.304, 16.194], [7.541, 1.558, 15.212], [0.26, 3.426, 14.057], [0.586, 2.786, 10.367], [1.009, 5.148, 14.358], [8.968, 1.374, 13.889], [0.587, 8.325, 14.134], [2.315, 6.206, 11.598]]}, "structure_after_r2SCAN": {"cell_angstrom": [10.5, 10.5, 28.0], "elements": "O O O O O O Si Si O Si Si O Si Si O O O Si O O O O O Si O Si O O O O O O Si O O Si Si Si O Si O O O O Si O O O Si O O Si Si Si O Si O O O Si O Si O O O Si O O O Si O O O Hf O Hf O O Hf O O O O O Hf Hf O O O O O O Hf O Hf O O O O Hf O O O O O O Hf Hf Hf Hf O O Hf O O O Hf Hf O O O Hf O O O Hf Hf Hf O Hf O O O Hf Hf O O Hf O O O O O Hf Li O O Ba Li O Li Li Li O O Li Ba", "tags": "0100101101011100000011111000011001011101100101010000111000100011111111112112211222121222121121121111222111121211222221222121222221211211121121111111111111111", "positions_angstrom": [[6.141, 8.973, 7.334], [9.922, 5.518, 10.989], [9.391, 1.949, 9.094], [10.166, 5.298, 6.288], [0.697, 7.658, 9.908], [6.963, 2.756, 8.446], [8.317, 3.216, 9.187], [1.582, 0.581, 13.71], [1.742, 6.793, 5.516], [4.617, 8.683, 10.461], [8.683, 5.002, 6.894], [8.856, 0.603, 11.187], [9.059, 4.333, 11.713], [-0.175, 8.497, 17.223], [5.403, 3.307, 6.488], [3.148, 7.397, 7.692], [1.824, 9.548, 8.017], [3.17, 6.574, 6.288], [3.683, 3.306, 8.466], [4.172, 9.455, 9.083], [3.767, 9.127, 11.704], [9.974, 2.998, 12.077], [8.68, 7.896, 10.709], [3.494, 3.434, 10.131], [4.343, 7.09, 10.143], [0.199, 6.823, 6.038], [8.494, 9.266, 6.61], [4.538, 7.1, 5.56], [6.724, 8.22, 5.038], [3.957, 2.26, 11.235], [3.249, 4.051, 15.671], [7.877, 6.436, 6.672], [0.592, 8.653, 8.604], [1.99, 3.83, 10.349], [10.077, 9.801, 9.087], [9.017, 0.4, 9.596], [10.089, 7.195, 11.094], [7.343, 5.961, 13.762], [7.638, 0.006, 8.848], [7.186, 7.562, 11.193], [8.698, 8.507, 17.592], [3.407, 5.007, 6.54], [8.854, 4.558, 8.467], [8.347, 4.905, 13.007], [5.357, 8.448, 5.977], [0.208, 7.511, 12.486], [4.016, 9.436, 6.319], [5.117, 2.617, 13.914], [8.147, 7.855, 5.828], [7.968, 3.675, 6.208], [6.979, 1.038, 6.501], [7.304, 10.127, 7.322], [3.857, 2.522, 12.945], [5.293, 5.798, 9.901], [7.053, 7.262, 12.77], [4.506, 4.257, 7.455], [0.11, 7.644, 7.44], [5.345, 5.358, 8.368], [6.224, 8.77, 10.724], [3.329, 9.028, 7.767], [9.567, 7.525, 5.06], [6.842, 2.643, 6.836], [7.994, 3.642, 10.693], [0.655, 0.748, 12.311], [3.089, 1.094, 13.235], [9.619, 1.335, 12.458], [4.529, 4.614, 10.666], [0.982, 1.684, 14.693], [6.753, 6.185, 10.422], [2.526, 4.836, 14.439], [1.722, 9.589, 14.182], [2.888, 3.826, 13.127], [10.186, 3.084, 22.928], [4.961, 8.828, 18.287], [1.29, 5.021, 17.118], [10.184, 9.774, 21.402], [4.935, 8.656, 21.115], [6.512, 9.938, 19.244], [5.048, 5.663, 18.711], [4.934, 5.934, 20.916], [4.935, 3.404, 21.106], [6.682, 3.085, 22.925], [3.156, 9.767, 19.256], [8.434, 8.659, 21.109], [5.0, 1.416, 18.812], [6.684, 4.523, 21.396], [10.187, 5.89, 22.867], [10.182, 0.641, 22.879], [4.673, 3.135, 17.519], [1.433, 8.654, 21.11], [-0.146, 4.8, 19.33], [3.027, 1.962, 19.106], [1.434, 7.182, 22.499], [10.169, -0.289, 19.35], [2.66, 3.372, 17.638], [8.435, 3.409, 21.113], [4.693, 0.163, 17.378], [0.536, 7.725, 18.462], [6.95, 1.951, 18.725], [7.27, 7.128, 16.854], [4.942, 0.683, 20.918], [8.434, 5.937, 20.913], [3.181, 8.33, 22.93], [6.416, 7.251, 18.742], [3.101, 4.745, 19.156], [0.534, 9.972, 17.003], [5.447, 3.918, 15.611], [1.434, 1.935, 22.504], [8.052, 3.602, 18.008], [4.934, 7.183, 22.502], [3.112, 6.286, 14.119], [8.434, 0.504, 16.573], [10.186, 4.521, 21.396], [3.185, 5.888, 22.871], [1.439, 5.931, 20.913], [10.183, 8.332, 22.926], [3.184, 9.768, 21.401], [10.148, 5.425, 15.994], [6.684, 5.891, 22.87], [6.685, 8.332, 22.928], [8.435, 0.689, 20.918], [1.562, 0.409, 18.793], [1.436, 3.402, 21.109], [5.782, 8.384, 16.448], [3.186, 3.082, 22.926], [3.185, 4.52, 21.396], [8.434, 7.187, 22.498], [4.936, 1.937, 22.5], [3.187, 0.64, 22.871], [8.318, 0.376, 18.6], [1.43, 0.682, 20.921], [6.687, 4.529, 19.265], [3.764, 7.195, 18.333], [6.685, 9.774, 21.403], [10.136, 1.512, 16.278], [8.626, 5.547, 17.38], [5.768, 5.582, 16.798], [8.435, 1.936, 22.505], [0.033, 7.505, 15.932], [9.431, 2.128, 18.234], [6.689, 0.642, 22.878], [9.698, 3.454, 15.872], [1.37, 1.873, 17.326], [1.322, 6.002, 18.902], [8.295, 7.246, 19.543], [8.174, 6.497, 15.029], [5.982, 5.251, 14.135], [4.071, 8.636, 14.514], [3.254, 0.368, 11.485], [7.099, 3.138, 16.25], [7.501, 1.475, 15.189], [0.067, 3.263, 14.142], [0.66, 2.696, 10.529], [0.901, 4.918, 14.374], [8.902, 1.296, 13.849], [0.491, 8.196, 14.188], [2.344, 6.165, 11.694]]}, "run_times": ["melt and quench of 2 cells with the learned potential PET-MAD, 64 runs (157 atoms): 1,957 to 4,808 s each on 4 vCPUs (AMD EPYC, Intel Xeon).", "r²SCAN relaxation, 126 runs (157 atoms): 85 to 944 s each on 16 vCPUs (AMD EPYC, Intel Xeon).", "HSE06 single point, 4 runs (157 atoms): 383 to 562 s each on 16 vCPUs (AMD EPYC)."]}